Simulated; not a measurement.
{"formula": "CsMnPaSe4", "space_group": "P2_1/m", "property": "magnetic ordering temperature, exchange couplings and magnons", "method": {"name": "r²SCAN+rVV10 fit to collinear orders' energies, with a classical Monte Carlo", "program": "The DFT code and UppASD 6.0.2", "known_error": "On insulators in our tests, it came within a quarter of the measured ordering temperature for 8 of 17, and was mostly too high."}, "notes": ["These values belong to the calculated collinear order, which may well not be the real one, and another order would have others.", "The couplings are from the energies of collinear orders, with the relaxed crystal held. 15 runs were made, in cells of up to 28 atoms. The k-meshes have 27 to 54 points.", "The Curie–Weiss temperature is much rougher than an ordering temperature, and can have the wrong sign where couplings compete.", "A coupling's neighbours are the number of such pairs that an atom of its first site has, on average.", "With the same couplings, quantum spins S would have mean-field and Curie–Weiss temperatures (S + 1)/S times as large as these classical ones.", "For Cr, Mn, Fe and Ni, r²SCAN's couplings are about 1.2 to 2.2 times too strong (judging by Alaei et al., arXiv:2504.15764). Classical spins order too low, which partly hides that in the temperature.", "The values leave out spin–orbit coupling.", "The remaining notes are on the crystal's structure and ground state.", "Few compounds of Pa have been made, so a missing competing phase is likelier than usual.", "Without a U, the gap in r²SCAN+rVV10 of a compound with moments on an open d shell can be several times too narrow.", "With spin–orbit coupling a gap in r²SCAN+rVV10 is usually too narrow, so it needn't be nearer the real one than the gap without.", "r²SCAN+rVV10 can choose the wrong magnetic order, or give one to a crystal that really has none."], "caution": "Some of these results are doubtful; see the notes after them.", "values": {"neel_temperature_K": null, "mean_field_temperature_K": null, "curie_weiss_temperature_K": 1.9, "model_keeps_the_order": null, "magnon_bandwidth_meV": null, "mean_spins_with_what_they_induce_μB": {"Mn": 5.0}, "chief_couplings": [{"pair": "Mn–Mn", "distance_Å": 5.23, "neighbours": 2, "spins": "opposed", "J_meV": -4.62}, {"pair": "Mn–Mn", "distance_Å": 6.16, "neighbours": 2, "spins": "opposed", "J_meV": 2.41}, {"pair": "Mn–Mn", "distance_Å": 6.7, "neighbours": 2, "spins": "parallel", "J_meV": 3.27}, {"pair": "Mn–Mn", "distance_Å": 6.86, "neighbours": 2, "spins": "parallel", "J_meV": -0.8}]}, "structure": {"cell": {"a": 6.702, "b": 6.864, "c": 9.693, "beta": 109.47}, "sites": [["Cs", "2e", 0.1877, 0.25, 0.4513], ["Mn", "2e", 0.1122, 0.25, 0.8358], ["Pa", "2e", 0.6775, 0.25, 0.9484], ["Se", "2e", 0.1117, 0.25, 0.0858], ["Se", "2e", 0.744, 0.25, 0.6796], ["Se", "4f", 0.3455, 0.5148, 0.8082]], "relaxed_in": "r²SCAN+rVV10", "starting_structure": "a calculated one from the Alexandria database"}, "ground_state": {"method": "r²SCAN+rVV10", "program": "dft", "energy_above_hull_meV_per_atom": 67, "magnetic_order": "antiferromagnetic"}, "notes_on_the_results": {"notes": ["They are fitted to E = −Σ J e·e over pairs of unit vectors, so a positive J favours parallel spins. There are 6 couplings, out to 9.3 Å, which take in those of longer bonds. Of the couplings, 2 are too small to tell from none, and taken as none. The fit misses the energies by 0.38 meV per spin, where those energies span 16 meV per spin. So large a misfit could hide weak couplings that matter, so the results are rough.", "All of one atom's couplings add up to: Mn +9.36 meV. In such a sum each counts as positive where it favours this order. In the model, parallel spins lie 4.4 meV per spin above this order, with the structure held.", "Cooled in UppASD, the model ends in a spiral or canted state, 0.21 meV per spin below this order. That gain is 4.2% of the cooled state's energy. In that state the Mn–Mn pairs at 6.16 Å that are opposed in this order have a mean cosine of −0.25, and the Mn–Mn pairs at 6.70 Å that are parallel in this order have a mean cosine of +0.71. The gain is under twice what the fit misses its own energies by, so it doesn't show which state is really lower.", "In a classical Monte Carlo (UppASD) the cooled state orders at 4.2 K, against 38 K in mean field. Since that state isn't the collinear order that was calculated, neither of its temperatures is given as a value. In one direction its order has next to no stiffness, since its layers or chains are hardly coupled or since couplings cancel, and a lone layer or chain of such spins never quite orders. So the Monte Carlo's figure is only an estimate: the temperature at which the order spreads across the finite sample that was simulated, or across one of its layers. Whether and where the real crystal orders would depend on its anisotropy and on quantum fluctuations, which are left out."]}, "run_times": {"this_property": ["r²SCAN+rVV10 single point, 15 runs (spin-polarised): from 14 s to 67 s (both of those: 28 atoms, 30 k-points) on 16 vCPUs, summing to 9.2 min.", "UppASD, classical Heisenberg Monte Carlo temperature scan with the model's ground state (2 spins and 8 couplings per cell, supercells of some thousands of spins): 56 s on 16 vCPUs (AMD EPYC).", "Together these used 2.7 vCPU-hours."]}}